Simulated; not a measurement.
{"formula": "SrCu2(BO3)2", "space_group": "I-42m", "property": "Bader charges", "method": {"name": "r²SCAN, with Bader's analysis of the density", "program": "our DFT code", "known_error": "In our tests on over 100 crystals, our DFT code's and VASP's mean charges of an element differed by 0.01 e in the median, and by about 0.3 e at most, in perchlorates, where our DFT code's match a calculation with all the electrons."}, "notes": ["A Bader charge is not an oxidation state: in a salt it's usually smaller, and in an alloy it also counts how the atoms share the space.", "Our own script averages the atoms' charges, and gives any maximum of the density on a bond between two like atoms of a non-metal or metalloid to those atoms.", "The remaining notes are on the crystal's structure and ground state.", "A non-collinear magnetic order, of which none was calculated, may be lower.", "r²SCAN can choose the wrong magnetic order, or give one to a crystal that really has none."], "caution": "The crystal's structure or ground state is in some doubt; see the notes after the results.", "values": {"mean_charges_e": {"Sr": 1.69, "Cu": 1.17, "B": 2.41, "O": -1.47}, "mean_basin_volumes_Å3": {"Sr": 16.8, "Cu": 12.5, "B": 1.6, "O": 15.0}}, "structure": {"cell": {"a": 8.994, "c": 6.689}, "sites": [["Sr", "4c", 0, 0.5, 0], ["Cu", "8i", 0.1149, 0.1149, 0.2203], ["B", "8i", 0.2042, 0.2042, 0.759], ["O", "8i", 0.0984, 0.0984, 0.7911], ["O", "16j", 0.1462, 0.3281, 0.244]], "relaxed_in": "r²SCAN", "starting_structure": "a measured one from the Crystallography Open Database"}, "ground_state": {"method": "r²SCAN", "program": "our DFT code", "energy_above_hull_meV_per_atom": 35, "magnetic_order": "antiferromagnetic"}, "notes_on_the_results": {"notes": ["The remaining notes are on the crystal's structure and ground state.", "Without a U, the gap in r²SCAN of a compound with moments on an open d shell can be several times too narrow."]}, "run_times": {"this_property": ["Our DFT code, r²SCAN single point with Bader charges (22 atoms, 192 k-points, spin-polarised): 50 s on 16 vCPUs (AMD EPYC)."]}}